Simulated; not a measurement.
{"formula": "K4HgP2", "space_group": "R-3m", "property": "band gap under pressure", "method": {"name": "r²SCAN+rVV10, from cells of slightly less and more volume with the shape and atoms relaxed, at 0 K", "program": "dft", "known_error": "In our tests of r²SCAN on nine mostly stiff crystals without moments, the gap's dE/d ln V was on average 1.0 eV from the measured one and its dE/dP 7 meV per GPa, though a soft crystal's error per GPa can be many times that."}, "notes": ["The slopes leave out spin–orbit coupling, which can change them.", "The remaining notes are on the crystal's structure and ground state.", "The gap in r²SCAN+rVV10 is typically 20 to 30% too narrow, by our tests."], "structure": {"cell": {"a": 5.606, "c": 26.972}, "sites": [["K", "6c", 0, 0, 0.2072], ["K", "6c", 0, 0, 0.3893], ["Hg", "3a", 0, 0, 0], ["P", "6c", 0, 0, 0.0885]], "relaxed_in": "r²SCAN+rVV10", "starting_structure": "a measured one from the Crystallography Open Database"}, "values": {"gap_slope_with_pressure_meV_per_GPa": 121, "gap_slope_with_log_volume_eV": -2.33, "least_direct_gap_slope_with_log_volume_eV": -2.57, "hydrostatic_bulk_modulus_GPa": 19.2}, "ground_state": {"method": "r²SCAN+rVV10", "program": "dft", "energy_above_hull_meV_per_atom": 0, "band_gap_eV": 1.28, "band_gap_with_spin_orbit_eV": 1.29, "magnetic_order": "none"}, "notes_on_the_results": {"notes": ["With 2% less and more volume (steps of 0.02 in ln V), and the shape and atoms relaxed, the pressure changes by +0.40 and −0.37 GPa, which is a bulk modulus of 19.2 GPa. Each 1% of volume changes a by 0.37% and c by 0.26%.", "The r²SCAN+rVV10 gap changes by +47 meV when squeezed and by −47 meV when stretched, so dE/d ln V is −2.33 eV and dE/dP is 121.4 meV per GPa.", "The least direct gap changes by +52 meV when squeezed and by −51 meV when stretched, so its dE/d ln V is −2.57 eV and its dE/dP is 133.8 meV per GPa."]}, "run_times": {"this_property": ["r²SCAN+rVV10 relaxation in a fixed cell, 5 runs (7 atoms, 196 k-points): from 6 s (1 step) to 11 s (3 steps) on 16 vCPUs (AMD EPYC), summing to 41 s.", "r²SCAN+rVV10 single point with band energies, 3 runs (7 atoms, 32 k-points, bands at 27 k-points): 9 to 12 s each on 4 vCPUs (AMD EPYC), summing to 31 s.", "Together these used 13 vCPU-minutes."]}}